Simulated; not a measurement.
{"material": "A monolayer of NbOBr₂, of NbOI₂'s type, at +2% biaxial strain", "series": ["A monolayer of NbOBr₂: the biaxial strain changes"], "method": "Plane-wave PAW DFT in VASP, with static nuclei and a dipole correction, for a free-standing layer. It's relaxed in r²SCAN+rVV10 at 700 eV and 8×6 k-points, and everything is relaxed again in each of r²SCAN, PBEsol and LDA. The strain is from each method's own relaxed lattice (positive is tensile), and is held. No larger cell was tried, so an antipolar or other form could lie lower. HSE06 gives single points on the r²SCAN+rVV10 structures, at 450 eV and 6×4 k-points. Levels are generalised Kohn–Sham ones, on the mesh and the lines of symmetry, or for HSE06 on its mesh and at the main method's edges and valleys. Spin–orbit coupling is left out unless it's named, and starts with spin were tried in r²SCAN+rVV10. The layer's type of structure is assumed, and it may never have been made in that form. The polar form is tested by shaking it and relaxing it again without symmetry, in one cell. A reversal is the same in every cell, on the polar form's lattice. Its path is a climbing-image elastic band without symmetry, by way of the lowest of several forms that lie midway between the polarities. Any other of those that lies under that band's top gets a band too, and the lowest top, to within 1%, is the barrier. It's tested for a lower way beside it, by its curvatures or, if it's a midway form, by a shake. HSE06's barrier is only the highest of its energies at the summits and wells of r²SCAN+rVV10's path, and not its own saddle's. Real layers switch by nuclei and moving walls, so the barrier gives no coercive field or Curie temperature. The FFT grids are set by hand, so that compared runs share them, and VASP warns wherever one is under its accurate size.", "definitions": "The layer has metal–oxygen chains along x, which halogens bridge along y, in a rectangular cell of 8 atoms. Its polar shift is the metals' along x, from midway between their oxygens. The pairing is the difference between the long and short metal–metal distances along y. The polarisation is the dipole per area, from Berry phases on the straight way from no shift, and the effective charge is a metal's share of that dipole over the shift. The barrier is the top of the path over the polar form, with that form's lattice held.", "known_errors": ["Against measurements, r²SCAN+rVV10's mean absolute error, as a share of their mean, is 0.4% for lattice constants (16 values; 8% in changes between like cases, with 15 of 16 the right way; mark met); 21% for polar displacements in the types of NbOI₂ and CuInP₂S₆ (8 values, mostly too low; 33% in changes between like cases, with 5 of 5 the right way; mark missed); 5% for the metals' pairing in NbOI₂'s type (3 values, mostly too high; 16% in changes between like cases, with 3 of 3 the right way; mark met); and it's right on whether one cell is polar, antipolar or centred for 17 of 17 compounds (mark met). The marks are our own, and were set beforehand. Nearly all those measurements are of bulk crystals, and some at room temperature. They don't include the lattices of SnS, SnSe, GeS or GeSe, on which the methods differ far more.", "Polarisations and barriers weren't checked against measurements. In an early sample of these monolayers, r²SCAN+rVV10's barriers differ from the RPA's by 4.6% (4 cases, mostly above, and 8% at worst). A barrier depends steeply on the lattice. Repeats with other shakes and four times the search found no lower form, and moved the relaxed barriers by up to 0.2 meV a cell in SnS, GeSe and In₂Se₃, and 2.5 meV (0.9%) in CuInP₂S₆.", "In an early sample, Quantum ESPRESSO differs from VASP by 0.1% (2 cases, mostly below, and 0.8% at worst) in the polarisation, and 3.0% (2 cases, and 47% at worst) in the barrier. Each such percentage is the sum of the differences' sizes over the sum of the values'. A later case can differ by more than the sample's worst.", "Band edges and gaps weren't checked against measurements. These methods' gaps, HSE06's included, are usually under a free layer's quasiparticle gap."], "verdict": {"r²SCAN+rVV10": "The polar form is a local minimum.", "r²SCAN": "The polar form is a local minimum.", "PBEsol": "The polar form is a local minimum.", "LDA": "The polar form is a local minimum.", "methods_agree_on_whether_it_has_a_stable_polar_form": "yes"}, "form_relaxed_from_a_polar_start": {"r²SCAN+rVV10": {"lattice_A": [3.947, 7.139], "thickness_A": 4.17, "polar_shift_A": 0.178, "pairing_A": 1.044}, "r²SCAN": {"lattice_A": [3.963, 7.174], "thickness_A": 4.16, "polar_shift_A": 0.192, "pairing_A": 1.052}, "PBEsol": {"lattice_A": [3.941, 7.105], "thickness_A": 4.13, "polar_shift_A": 0.169, "pairing_A": 1.013}, "LDA": {"lattice_A": [3.89, 7.041], "thickness_A": 4.11, "polar_shift_A": 0.123, "pairing_A": 0.996}, "r²SCAN+rVV10_bonds_A": ["Nb: 1 O at 1.80, 1 O at 2.15, 2 Br at 2.59, 2 Br at 2.69"], "tension_along_x_and_y_N_per_m": {"r²SCAN+rVV10": [2.0, 1.49], "r²SCAN": [1.83, 1.47], "PBEsol": [1.9, 1.38], "LDA": [2.32, 1.42]}, "polarisation_pC_per_m": {"r²SCAN+rVV10": 183.0, "r²SCAN": 193.0, "PBEsol": 181.0, "LDA": 142.0, "HSE06": 179.0}, "effective_charge_e": {"r²SCAN+rVV10": 9.1, "r²SCAN": 8.9, "PBEsol": 9.4, "LDA": 9.9, "HSE06": 8.8}, "gap_eV": {"r²SCAN+rVV10": 1.195, "r²SCAN": 1.225, "PBEsol": 0.894, "PBEsol with spin–orbit coupling": 0.89, "LDA": 0.758, "HSE06": 1.929}, "valence_and_conduction_edges_against_the_vacuum_above_eV": {"r²SCAN+rVV10": [-5.9, -4.706], "r²SCAN": [-5.885, -4.66], "PBEsol": [-5.58, -4.686], "PBEsol with spin–orbit coupling": [-5.572, -4.683], "LDA": [-5.773, -5.015], "HSE06": [-6.338, -4.409]}, "their_places": {"r²SCAN+rVV10": ["X", "Y"], "PBEsol with spin–orbit coupling": ["X", "Y"], "HSE06": ["X", "Y"]}}, "other_forms'_energies_on_that_lattice_meV_per_cell": {"with no polar shift": {"r²SCAN+rVV10": 142.89, "r²SCAN": 182.8, "PBEsol": 118.23, "LDA": 40.34, "HSE06": 225.94}, "with the cell's two metals shifted opposite ways": {"r²SCAN+rVV10": 13.69, "r²SCAN": 15.04, "PBEsol": 11.66, "LDA": 6.28}}, "reversal_with_the_lattice_held": {"barrier_meV_per_cell": {"r²SCAN+rVV10": 73.43, "r²SCAN": 93.27, "PBEsol": 60.91, "LDA": 21.45, "HSE06": 114.95}, "methods_agree_that_the_top_is_above_the_polar_form": "yes", "route": {"r²SCAN+rVV10": "By the form with the cell's two metals shifted opposite ways, with a top on each side of that.", "r²SCAN": "By the form with the cell's two metals shifted opposite ways, with a top on each side of that.", "PBEsol": "By the form with the cell's two metals shifted opposite ways, with a top on each side of that.", "LDA": "By the form with the cell's two metals shifted opposite ways, with a top on each side of that."}, "r²SCAN+rVV10_path": {"note": "The second half is the first one's image.", "distance_over_all_atoms_A": [0.0, 0.06, 0.12, 0.2, 0.29, 0.38], "energy_meV_per_cell": [0.0, 7.3, 37.4, 73.4, 32.6, 13.7], "polar_shift_A": [0.18, 0.17, 0.14, 0.09, 0.02, 0.0], "bonds_at_the_top_A": ["Nb: 1 O at 1.80, 1 O at 2.15, 2 Br at 2.59, 2 Br at 2.69", "Nb: 1 O at 1.97, 1 O at 1.98, 2 Br at 2.59, 2 Br at 2.69"], "largest_force_left_at_the_top_eV_per_A": 0.006}}, "second_code": {"method": "PBEsol in Quantum ESPRESSO, with PseudoDojo's norm-conserving potentials at 90 Ry, on VASP's structures", "barrier_meV_per_cell": {"VASP": 60.91, "Quantum ESPRESSO": 64.16}, "polarisation_pC_per_m": {"VASP": 181.0, "Quantum ESPRESSO": 181.0}}, "r²SCAN+rVV10_structure_relaxed_from_a_polar_start": {"cell_A": [[3.9465, 0.0, 0.0], [0.0, 7.1388, 0.0], [0.0, 0.0, 19.0]], "fractional_positions": {"Nb": "0.0500 0.7866 0.5000; 0.0500 0.2134 0.5000", "O": "0.5049 0.7821 0.5000; 0.5049 0.2179 0.5000", "Br": "0.0018 0.0000 0.6097; 0.0018 0.0000 0.3903; 0.9941 0.5000 0.5916; 0.9941 0.5000 0.4084"}}, "run_times": ["PBEsol single point in Quantum ESPRESSO, 2 runs (8 atoms): 275 to 377 s each on 16 vCPUs (AMD EPYC)."]}